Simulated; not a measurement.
{"formula": "CsPuWO6", "space_group": "Imma", "property": "band gap", "method": {"name": "HSE06, without phonons or spin–orbit coupling", "program": "dft", "known_error": "We have no test on such magnets, and in our tests on four magnetic dioxides of actinides HSE06 missed the measured gap by 0.3 eV on average."}, "notes": ["Whether the gap is direct is judged in the zone of the magnetic cell, which is twice as large as the crystal's primitive cell and folds its bands.", "Spin–orbit coupling, which is left out, splits a partly filled f shell, and may change this gap markedly.", "The remaining notes are on the crystal's structure and ground state.", "A partly filled 5f shell has several states in r²SCAN, and a calculation can end in one that is up to 0.1 eV per atom above the lowest, with another gap and another ranking of the magnetic orders.", "r²SCAN puts the filled 5f levels of plutonium too high and the empty ones too low, so the real gap may be much wider than r²SCAN's, as it was by 1.5 to 2 eV in our tests of three dioxides.", "r²SCAN can choose the wrong magnetic order, or give one to a crystal that really has none."], "caution": "The crystal's structure or ground state is in some doubt; see the notes after the results.", "values": {"band_gap_eV": 2.34, "gap_type": "direct", "least_direct_gap_eV": 2.34, "band_gap_with_spin_orbit_eV": null}, "structure": {"cell": {"a": 7.426, "b": 7.707, "c": 10.764}, "sites": [["Cs", "4e", 0, 0.25, 0.6168], ["Pu", "4a", 0, 0, 0], ["W", "4c", 0.25, 0.25, 0.25], ["O", "4e", 0, 0.25, 0.296], ["O", "4e", 0, 0.25, 0.9235], ["O", "16j", 0.2044, 0.074, 0.1297]], "relaxed_in": "r²SCAN", "starting_structure": "a calculated one from the Alexandria database"}, "ground_state": {"method": "r²SCAN", "program": "dft", "energy_above_hull_meV_per_atom": 59, "band_gap_eV": 1.05, "band_gap_with_spin_orbit_eV": 0.92, "magnetic_order": "antiferromagnetic"}, "notes_on_the_results": {"notes": ["HSE06 with spin–orbit coupling isn't set up here for magnets. The change that the coupling makes in r²SCAN would leave a gap of 2.21 eV, but what it does to this partly filled shell there needn't hold in HSE06.", "The remaining notes are on the crystal's structure and ground state.", "The ground state's moments on plutonium are the spins alone, without the orbital moments that spin–orbit coupling brings. The real moments on plutonium, and their order, may be quite different, or they may vanish.", "In its magnetic order, a distortion shifts atoms by up to 0.03 Å, which is averaged out in the structure that is given.", "The ground state's band edges weren't searched for again with spin–orbit coupling, so its gap with that may be too wide."]}, "run_times": {"this_property": ["HSE06 single point with band energies (36 atoms, 15 k-points, bands at 5 k-points, spin-polarised): 54 min on 32 vCPUs (Intel Xeon).", "PBEsol+U single point, 2 runs (36 atoms, 4 k-points, spin-polarised): 39 s to 6.1 min each on 4 vCPUs (Intel Xeon).", "PBEsol+U search for the lowest filling of the orbitals (36 atoms, 4 k-points, spin-polarised, light settings): 9.8 min on 4 vCPUs (Intel Xeon).", "HSE06 single point with band energies, with its SCF unconverged, 2 runs (36 atoms, 15 k-points, bands at 5 k-points, spin-polarised): 7.5 to 10 min each on 32 vCPUs (Intel Xeon).", "Together these used 39 vCPU-hours."]}}